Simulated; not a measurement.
{"formula": "La3Cu3Ga", "space_group": "Cmcm", "property": "electric field gradients and quadrupole couplings", "method": {"name": "r²SCAN", "program": "dft", "known_error": "In our tests on 74 crystals, 83 quadrupole couplings of various elements lay typically 10% from the measured ones, and within 25% four times in five, though small ones can be far off."}, "notes": ["The gradients are for atoms at rest. Vzz is the tensor's principal value of largest size. A coupling is the size of eQVzz/h, for the isotope's tabulated quadrupole moment Q (Stone, IAEA, INDC(NDS)-0833, 2021). A site's number counts its element's sites in the structure's order."], "caution": "Some of these results are doubtful; see the notes after them.", "structure": {"cell": {"a": 4.332, "b": 10.605, "c": 13.849}, "sites": [["La", "4c", 0, 0.0029, 0.25], ["La", "8f", 0, 0.2874, 0.1009], ["Cu", "4c", 0, 0.6986, 0.25], ["Cu", "8f", 0, 0.4293, 0.5889], ["Ga", "4a", 0, 0, 0]], "relaxed_in": "r²SCAN", "starting_structure": "a calculated one from the Alexandria database"}, "values": {"sites": {"La1": {"Vzz_1e21_V_per_m2": 12.8, "asymmetry": 0.24, "isotope": "139La", "quadrupole_coupling_size_MHz": 63.7, "highest_NQR_line_MHz": 13.6}, "La2": {"Vzz_1e21_V_per_m2": 11.3, "asymmetry": 0.16, "isotope": "139La", "quadrupole_coupling_size_MHz": 56.2, "highest_NQR_line_MHz": 12.0}, "Cu1": {"Vzz_1e21_V_per_m2": 4.22, "asymmetry": 0.94, "Vzz_axis": "along a", "isotope": "63Cu", "quadrupole_coupling_size_MHz": 22.4, "highest_NQR_line_MHz": 12.8}, "Cu2": {"Vzz_1e21_V_per_m2": 7.07, "asymmetry": 0.03, "Vzz_axis": "at 89° to its shortest bond (to Ga)", "isotope": "63Cu", "quadrupole_coupling_size_MHz": 37.6, "highest_NQR_line_MHz": 18.8}, "Ga": {"Vzz_1e21_V_per_m2": 1.28, "asymmetry": 0.26, "isotope": "69Ga", "quadrupole_coupling_size_MHz": 5.28, "highest_NQR_line_MHz": 2.67}}}, "ground_state": {"method": "r²SCAN", "program": "dft", "energy_above_hull_meV_per_atom": 37, "magnetic_order": "none"}, "notes_on_the_results": {"notes": ["By Löwdin's projections, Cu1's d orbitals hold 9.68 electrons, and dxy + dx²−y² − (dxz + dyz)/2 − dz² is +0.02, with z along the axis of Vzz; Cu2's d orbitals hold 9.70 electrons, and dxy + dx²−y² − (dxz + dyz)/2 − dz² is +0.01, with z along the axis of Vzz. These counts move charge from anions to cations, so they compare only between sites with like neighbours, and to about 0.03 electron. A positive imbalance makes Vzz more positive, but uneven p orbitals, which aren't counted, often outweigh it.", "At La1, La2 and Ga, a coarser mesh of k-points may change the gradient by up to a quarter, or by 0.04 × 10²¹ V/m² where it is small.", "Where the asymmetry is near 1, Vzz's sign and axis say little."]}, "run_times": {"this_property": ["r²SCAN single point with electric field gradients, 2 runs (14 atoms): 21 s (648 k-points) and 38 s (288 k-points) on 16 vCPUs.", "r²SCAN single point (14 atoms, 288 k-points): 56 s on 16 vCPUs (Intel Xeon).", "Together these used 31 vCPU-minutes."]}}